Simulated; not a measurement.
{"formula": "YMg2Sn2", "space_group": "P4/mmm", "property": "optical response and colour of a metal", "method": {"name": "r²SCAN", "program": "dft", "known_error": "In our tests on 21 metals, its reflectance near 633 nm missed the measured one by 4 percentage points in the median, but by 19 to 28 in copper, TiN and AuAl₂, and in an earlier test by 38 in VN."}, "notes": ["The spectrum is that of independent particles, without local fields or spin–orbit coupling. The free electrons' damping isn't calculated, but taken as 0.1 eV. The transitions between bands are smeared by 0.1 eV, and their lifetimes, which would smooth peaks and dips, are left out.", "A reflectance is a flat surface's at normal incidence, and the colour is that of its mirror reflection in daylight. They and ε are means over polarisations. The film is free-standing and has that mean ε, and the sunlight is AM1.5G. The sphere is far smaller than the wavelength, and a value for a range is a mean over photon energy.", "The lowest plasmon is taken as the first energy at which ε₁ rises through zero with an ε₂ under 2, or under 5 if that zero is sharp. The strongest peak of energy loss can lie far higher. Over 8 eV ε₁ often grazes zero, so the plasmon can be many eV wide, and another zero could have counted. Its energy hasn't been tested against measurement."], "structure": {"cell": {"a": 4.389, "c": 6.552}, "sites": [["Y", "1a", 0, 0, 0], ["Mg", "2e", 0, 0.5, 0.5], ["Sn", "2h", 0.5, 0.5, 0.2105]], "relaxed_in": "r²SCAN", "starting_structure": "a guess, made by putting other elements into a structure that a learned potential had relaxed, and scaling its cell"}, "values": {"unscreened_plasma_energy_of_free_electrons_eV": 4.82, "least_unscreened_plasma_energy_over_polarisations_eV": 4.0, "polarisation_of_plasmon_and_onset": "along c", "lowest_plasmon_eV": 12.87, "interband_onset_eV": null, "reflectance_percent": {"450 nm": 53, "550 nm": 59, "633 nm": 58, "650 nm": 59}, "permittivity_at_633_nm": {"ε1": -2.7, "ε2": 22}, "interband_ε2": {"0.5 eV": 47, "0.75 eV": 35, "1 eV": 21, "1.25 eV": 18, "1.5 eV": 22, "2 eV": 21, "3 eV": 12, "5 eV": 6.5}, "plasmonic_quality_−ε1/ε2_at_633_nm": 0.12, "colour_CIELAB": {"L*": 81, "a*": -2, "b*": 5, "C*": 5}, "sunlight_absorbed_by_an_opaque_piece_percent": 40, "daylight_through_a_10_nm_film_percent": 22, "width_of_hyperbolic_range_eV": 0.0, "absorption_of_a_small_sphere_in_water_um2_per_um3": {"400 to 700 nm": 17, "700 to 1350 nm": 5.6}, "mean_interband_ε2_from_800_to_2500_nm": 27}, "ground_state": {"method": "r²SCAN", "program": "dft", "energy_above_hull_meV_per_atom": 146, "magnetic_order": "none"}, "notes_on_the_results": {"notes": ["The free electrons' plasma energy is 4.82 eV (4.0 across c and 6.1 along c). The plasmon is given for light polarised along c, where the crystal conducts best. With the transitions between bands, the lowest plasmon lies at 12.87 eV, where that polarisation's ε₁ rises through zero and ε₂, with the free electrons' part, is 0.14.", "Up to 8 eV, the mean ε₂ of the transitions between bands has a local peak of 25 at 1.8 eV. For light polarised along c, the ε₂ of the transitions between bands is already over 1 at 0.3 eV, the lowest energy that is looked at, so no onset is given. A clear window, in which it stays under 1 just above the plasmon, is looked for only where the plasmon lies under 5 eV.", "At 633 nm, by axis, ε is 1.0 + 23i across c and −10 + 20i along c. Depending on the polarisation, it reflects 55% across c and 65% along c, a contrast of 10 points.", "The absorption of a small sphere of it in water has no strong, clear peak between 0.5 and 5 eV, but rises to 69 μm² per μm³ by 5 eV. The sphere's plasmon needs ε₁ near −3.5 and a small ε₂.", "From 1.14 eV to 2.06 eV, ε₁ is negative for one polarisation and positive for another, and that is the widest of several such stretches. But to count as hyperbolic it has to be larger in size than ε₂ in both, and no such range is 0.05 eV wide. Within that stretch it comes nearest at 1.42 eV, where ε is 8.8 + 18i across c and −13 + 26i along c."]}, "run_times": {"this_property": ["r²SCAN single point with independent-particle optics (5 atoms, 490 k-points, 245-point k-mesh for the optics, 72 bands, k·p interpolation between the k-points): 39 s on 4 vCPUs (AMD EPYC)."]}}